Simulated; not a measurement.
{"formula": "C19H15F3N2", "space_group": "P-1", "property": "effective masses", "method": {"name": "r²SCAN+rVV10 without spin–orbit coupling or phonons, as the bare bands' conductivity masses, averaged over each edge's carriers at 300 K", "program": "The DFT code and BoltzTraP2 26.3.1"}, "notes": ["A carrier's mass is the harmonic mean over directions.", "The distance to the next band is the least at one k-point, among the states within 0.1 eV of the edge.", "A density-of-states mass gives the effective density of states at 300 K, and can lie under the conductivity mass where a band isn't parabolic.", "Values are capped at 50 mₑ. A heavier mass is only rough, and the interpolation's noise can make it far too light.", "Coordinates of k are in the reciprocal axes of the conventional cell.", "The remaining notes are on the crystal's structure and ground state.", "In a crystal of molecules, the gap in r²SCAN+rVV10 was typically 35 to 45% narrower than by G₀W₀ in our tests."], "structure": {"cell": {"a": 5.891, "b": 9.116, "c": 14.785, "alpha": 107.93, "beta": 90.91, "gamma": 90.42}, "sites": [["C", "2i", -0.0144, 0.4085, 0.2736], ["C", "2i", 0.0197, 0.1443, 0.9405], ["C", "2i", 0.0661, 0.4475, 0.7253], ["C", "2i", 0.064, 0.3558, 0.8694], ["C", "2i", 0.08, 0.6016, 0.2066], ["C", "2i", 0.1248, 0.6771, 0.6682], ["C", "2i", 0.1728, 0.3489, 0.2096], ["C", "2i", 0.229, 0.7485, 0.2404], ["C", "2i", 0.231, 0.4634, 0.1684], ["C", "2i", 0.2804, 0.0624, 0.6015], ["C", "2i", 0.2835, 0.1365, 0.532], ["C", "2i", 0.2898, 0.2107, 0.1868], ["C", "2i", 0.3881, 0.7151, 0.3907], ["C", "2i", 0.3906, 0.7884, 0.3202], ["C", "2i", 0.4079, 0.4431, 0.1057], ["C", "2i", 0.4406, 0.0994, 0.6746], ["C", "2i", 0.4496, 0.2475, 0.5362], ["C", "2i", 0.465, 0.1897, 0.1219], ["C", "2i", 0.4755, 0.6959, 0.9182], ["H", "2i", 0.1107, 0.9316, 0.0464], ["H", "2i", 0.1124, 0.4551, 0.9299], ["H", "2i", 0.1005, 0.2103, 1.0076], ["H", "2i", 0.1478, 0.0732, 0.894], ["H", "2i", 0.199, 0.3769, 0.6851], ["H", "2i", 0.1529, 0.975, 0.5988], ["H", "2i", 0.1587, 0.1073, 0.4746], ["H", "2i", 0.218, 0.2956, 0.8369], ["H", "2i", 0.2476, 0.1205, 0.2175], ["H", "2i", 0.2595, 0.6287, 0.3886], ["H", "2i", 0.339, 0.7146, 0.9687], ["H", "2i", 0.4371, 0.0427, 0.729], ["H", "2i", 0.4545, 0.5342, 0.0762], ["H", "2i", 0.4531, 0.3054, 0.4824], ["H", "2i", 0.4433, 0.918, 0.8973], ["N", "2i", 0.0869, 0.7507, 0.1029], ["N", "2i", 0.2263, 0.8233, 0.1791], ["F", "2i", 0.0115, 0.3161, 0.4052], ["F", "2i", 0.1717, 0.825, 0.7195], ["F", "2i", 0.3197, 0.6131, 0.6306]], "relaxed_in": "r²SCAN+rVV10", "starting_structure": "a measured one from the Crystallography Open Database"}, "values": {"electron_mass_mₑ": 7.6, "electron_masses_by_direction_mₑ": {"at 19° from [1−10]": 5.4, "at 13° from [110]": 7.4, "at 12° from the normal to the ab plane": 14}, "electron_density_of_states_mass_mₑ": 5.7, "effective_density_of_conduction_states_at_300_K_per_cm3": 3.4e+20, "conduction_bottom_at": "Γ", "distance_to_the_next_conduction_band_eV": 0.01, "hole_mass_mₑ": 8.5, "hole_masses_by_direction_mₑ": {"at 32° from [111]": 4.3, "at 15° from [1−1−1]": 8.8, "at 16° from b": "over 50"}, "hole_density_of_states_mass_mₑ": 6.7, "effective_density_of_valence_states_at_300_K_per_cm3": 4.4e+20, "valence_top_at": "zone-boundary point k = (0.5, 0, −0.5)", "distance_to_the_next_valence_band_eV": 0.03}, "ground_state": {"method": "r²SCAN+rVV10", "program": "dft", "energy_above_hull_meV_per_atom": 289, "magnetic_order": "none"}, "notes_on_the_results": {"notes": ["Holes, whose edge lies at the zone-boundary point k = (0.5, 0, −0.5): 4.30 mₑ at 32° from [111], 8.84 at 15° from [1−1−1] and 150 at 16° from b, with a harmonic mean of 8.51. Their density-of-states mass, with all bands and valleys, is 6.71 mₑ. At the edge's own wavevector, the next band lies 0.13 eV lower. Among the states within 0.1 eV of the edge, that vertical distance falls to about 0.03 eV.", "The remaining notes are on the crystal's structure and ground state.", "Its volume ends 6% smaller than in the measured structure from which it began. The calculation leaves out thermal and zero-point expansion."], "on_the_method": {"known_error": "We have no test on crystals of molecules or on bands as narrow as its electrons' and holes', whose masses depend strongly on the functional, and whose real carriers often hop as small polarons."}}, "run_times": {"this_property": ["r²SCAN+rVV10 single point with band energies, 4 runs (78 atoms, 18 k-points): from 31 s (bands at 43 k-points) to 4.0 min (bands at 287 k-points) on 16 vCPUs, summing to 8.8 min.", "BoltzTraP2, band interpolation and Boltzmann transport (78 atoms, 6 bands, 294 irreducible k-points): 2 s on 4 vCPUs (AMD EPYC).", "Together these used 2.3 vCPU-hours."]}}